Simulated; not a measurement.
{"reaction": "GaMeF2 → GaF2 + Me", "what": "Loss of Me from difluoro(methyl)gallium as a radical, in the gas", "ligands": {"Me": "methyl"}, "about": "Each species is calculated as one uncharged molecule in vacuum, in its lowest form found, whatever its form in a real solid, liquid or vapour. Molecules are chosen to fill series, and some have never been made.", "series": ["Loss of Me from MMeF2 as a radical, in the gas", "Loss of X from GaF2X as a radical, in the gas", "Loss of Me from GaMeZ2 as a radical, in the gas", "Loss of Me from GaMeₙF₃₋ₙ as a radical, in the gas"], "method": {"program": "The DFT code, in Gaussian basis sets, with all electrons and scalar relativity (X2C).", "structures": "Shapes, conformers and spins were searched with the learned potential OrbMol-v2. The lowest few of each spin were then relaxed in PBE0-D3(BJ), which also gave the harmonic vibrations. That used x2c-TZVPPall on C and H, and the energies' basis on other atoms.", "energies": "Single points on those structures, each with a search for lower electronic states, in x2c-TZVPPall (quadruple zeta from K on) with added diffuse functions, and with no counterpoise correction. Open shells are unrestricted, and so is a singlet where that lowers it. Each species has the spin that is lowest in ωB97M-V, which is the main method. ωB97M(2) is a double hybrid.", "CCSD(T)": "On restricted Hartree–Fock orbitals, in x2c-TZVPPall, plus MP2's change on going to x2c-QZVPPall with added diffuse functions. Hf to Hg instead have cc-pwCVTZ-PP and cc-pwCVQZ-PP, with core potentials. The valence is correlated, with any shells just under it, and the rest is frozen. It isn't extrapolated to a complete basis.", "thermal_terms": "An ideal gas at 1 bar, of rigid rotors with PBE0-D3(BJ)'s unscaled harmonic vibrations. The entropy of modes under about 100 cm⁻¹ is damped by Grimme's formula. Only one conformer counts, so entropies and free energies of floppy molecules are rough. All the methods share these terms, and the spin–orbit shift.", "charges_and_bond_orders": "Intrinsic charges and spin populations come from the DFT code's own form of intrinsic atomic orbitals, and bond orders are Wiberg–Mayer indices in similar orbitals.", "spin_orbit_coupling": "Only degenerate radicals' first-order lowering is counted, from their PBE0 orbitals, or for a free atom from the DFT code's built-in PBE atom."}, "check_against_measurements": "This reaction counts as unchecked, as the check had too few cases like it. On 36 measured main-group bond enthalpies (nearly all to H, halogens or alkyls, and none of them to Ga or In), ωB97M-V is off by a mean of 10 kJ/mol (3.1%), and passes the marks that were set beforehand.", "check_of_the_search": "Of 139 random reactions that were searched again, with 2.5 times the effort and other random starts, 0 of 263 species and 2 of 32 saddles came out over 4 kJ/mol lower. The largest fall in a barrier was 41 kJ/mol (13%). The reaction enthalpies moved by a mean of 0.1 kJ/mol (0.04%). That leaves out 1 whose repeat hadn't ended.", "products_less_reactants": {"enthalpy_at_298_K_kJ_per_mol": {"ωB97M-V": 325.9, "PBE0-D3(BJ)": 317.2, "r²SCAN-D4": 301.7, "ωB97M(2)": 328.0, "CCSD(T)": 331.5}, "agreement": "The 5 values agree on its sign. They span 30 kJ/mol, or 9% of ωB97M-V's.", "its_parts_kJ_per_mol": {"ωB97M-V electronic energy": 340.1, "spin–orbit shift": 0.0, "PBE0-D3(BJ) zero-point energy": -18.2, "heating to 298 K": 4.0}, "PBE0-D3(BJ)_entropy_at_298_K_J_per_mol_K": 147, "ωB97M-V_Gibbs_energy_at_1_bar_kJ_per_mol": {"298 K": 282, "500 K": 251, "700 K": 220}, "D3(BJ)_dispersion's_part_of_PBE0's_value_kJ_per_mol": 3.8}, "the_broken_bond_in_PBE0-D3(BJ)": {"ligand": "Me", "distances_Å": {"Ga–C": 1.922}, "bond_order": 0.91, "relaxed_force_constant_N_per_m": 259, "ligand's_intrinsic_charge_e": -0.24, "ligand's_Bader_charge_e": -0.29, "electronic_energy_to_part_the_unrelaxed_fragments_kJ_per_mol": 363, "their_relaxation_afterwards_kJ_per_mol": {"the rest": -2, "the ligand": -30}}, "ceilings_on_the_rate": {"method": "A rough ceiling, as no path was searched: the equilibrium constant, times the rate at which the two products would rejoin if every collision of hard spheres 5 Å across did so, and at most kT/h. A barrier to rejoining, a change of spin or the need to line up makes the real rate lower, perhaps by powers of ten. It's the forward rate alone, in the high-pressure limit, so a small molecule at a reactor's pressure can be far slower, and a surface far faster. The rates aren't checked against measurements, and an error of 10 kJ/mol changes one 8-fold at 300 °C. The methods share their entropies, whose error can be tenfold too, and isn't in the spread.", "200 °C": {"log10_of_the_rate_per_s": {"ωB97M-V": -18.2, "PBE0-D3(BJ)": -17.2, "r²SCAN-D4": -15.5, "ωB97M(2)": -18.4, "CCSD(T)": -18.8}, "spread_across_methods_in_powers_of_ten": 3.3, "in_ωB97M-V": {"set_by": "the products' parting", "ΔH_kJ_per_mol": 326, "log10_of_the_prefactor_of_exp(−ΔH/RT)_per_s": 17.8}}, "300 °C": {"log10_of_the_rate_per_s": {"ωB97M-V": -11.9, "PBE0-D3(BJ)": -11.1, "r²SCAN-D4": -9.7, "ωB97M(2)": -12.1, "CCSD(T)": -12.4}, "spread_across_methods_in_powers_of_ten": 2.7, "in_ωB97M-V": {"set_by": "the products' parting", "ΔH_kJ_per_mol": 325, "log10_of_the_prefactor_of_exp(−ΔH/RT)_per_s": 17.8}}, "400 °C": {"log10_of_the_rate_per_s": {"ωB97M-V": -7.5, "PBE0-D3(BJ)": -6.8, "r²SCAN-D4": -5.6, "ωB97M(2)": -7.6, "CCSD(T)": -7.9}, "spread_across_methods_in_powers_of_ten": 2.3, "in_ωB97M-V": {"set_by": "the products' parting", "ΔH_kJ_per_mol": 325, "log10_of_the_prefactor_of_exp(−ΔH/RT)_per_s": 17.7}}}, "species": [{"species": "GaMeF2", "name": "difluoro(methyl)gallium", "formula": "CH3F2Ga", "spin": "singlet", "starts_relaxed": {"by the learned potential": 24, "by DFT, until clearly higher": 3}, "in_PBE0-D3(BJ)": {"bonds_to_the_centre": [{"ligand": "Me", "count": 1, "distances_Å": {"Ga–C": 1.922}, "bond_order": 0.91, "relaxed_force_constant_N_per_m": 259, "ligand's_intrinsic_charge_e": -0.24}, {"ligand": "F", "count": 2, "distances_Å": {"Ga–F": 1.74}, "bond_order": 0.7, "relaxed_force_constant_N_per_m": 413, "ligand's_intrinsic_charge_e": -0.56}], "angles_degrees": {"C–Ga–F": [125], "F–Ga–F": [110]}, "centre's_charge_e": {"intrinsic": 1.36, "Bader": 1.75}, "dipole_moment_D": 3.67, "highest_filled_level_eV": -9.67, "orbital_gap_eV": 8.56, "zero_point_energy_kJ_per_mol": 105.4, "entropy_at_298_K_J_per_mol_K": 327, "strongest_harmonic_infrared_bands_[cm⁻¹,km/mol]": [[175, 22], [205, 31], [696, 198], [759, 33], [789, 40]], "atoms_Å": "Ga 0.000 0.000 0.000; C 0.247 0.294 1.883; H 1.243 -0.041 2.174; H 0.132 1.350 2.117; H -0.487 -0.289 2.439; F 0.061 -1.558 -0.772; F -0.314 1.242 -1.177"}}, {"species": "GaF2", "name": "gallium difluoride", "formula": "F2Ga", "spin": "doublet", "⟨S²⟩_in_ωB97M-V": 0.753, "starts_relaxed": {"by the learned potential": 8, "by DFT, until clearly higher": 3}, "in_PBE0-D3(BJ)": {"bonds_to_the_centre": [{"ligand": "F", "count": 2, "distances_Å": {"Ga–F": 1.749}, "bond_order": 0.77, "relaxed_force_constant_N_per_m": 382, "ligand's_intrinsic_charge_e": -0.54}], "angles_degrees": {"F–Ga–F": [117]}, "centre's_charge_e": {"intrinsic": 1.08, "Bader": 1.41}, "centre's_intrinsic_spin_population": 0.78, "dipole_moment_D": 2.44, "highest_filled_level_eV": -7.85, "orbital_gap_eV": 3.43, "zero_point_energy_kJ_per_mol": 8.9, "entropy_at_298_K_J_per_mol_K": 279, "strongest_harmonic_infrared_bands_[cm⁻¹,km/mol]": [[177, 22], [640, 46], [678, 124]], "atoms_Å": "Ga 0.000 0.000 0.000; F 1.318 -1.148 -0.064; F -0.384 0.686 1.563"}}, {"species": "Me", "name": "methyl radical", "formula": "CH3", "smiles": "[CH3]", "spin": "doublet", "⟨S²⟩_in_ωB97M-V": 0.753}], "run_times": ["search over shapes, conformers and spins, with the learned potential OrbMol-v2, 3 runs (3 to 7 atoms): 14 to 16 s each on 4 vCPUs (AMD EPYC).", "PBE0-D3(BJ) relaxations and vibrations, in the DFT code, 3 runs (3 to 7 atoms): 14 to 129 s each on 4 vCPUs (AMD EPYC, Intel Xeon).", "single points in four functionals, with PBE0's charges and bond orders, in the DFT code, 3 runs (3 to 7 atoms): 15 to 55 s each on 4 vCPUs (AMD EPYC).", "CCSD(T) in a triple-zeta basis, and MP2 in a quadruple-zeta one, in the DFT code (7 atoms): 25 s on 8 vCPUs (AMD EPYC).", "CCSD(T) in a triple-zeta basis, and MP2 in a quadruple-zeta one, in the DFT code, 2 runs (3 to 4 atoms): 4 to 12 s each on 4 vCPUs (AMD EPYC).", "PBE0-D3(BJ) single points of the two unrelaxed fragments, in the DFT code (3 atoms): 5 s on 4 vCPUs (AMD EPYC)."]}